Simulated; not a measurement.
{"formula": "BaGe2", "space_group": "I4_1/amd", "property": "relaxed structure and ground state", "method": {"name": "r²SCAN0", "program": "dft", "in_general": "The crystal is relaxed with density functional theory in a plane-wave PAW code, using r²SCAN0, a hybrid of r²SCAN with a quarter of exact exchange, with spin. DFT starts from a learned potential's guess (PET-MAD or PET-OMat) where that lies near the starting structure, and from the starting structure too where the guess goes far. A few collinear magnetic orders are tried wherever a moment survives, and the relaxation keeps the starting symmetry unless such an order lowers it. All this is at 0 K, for perfectly ordered crystals, without zero-point energy, spin–orbit coupling, a Hubbard U or long-range dispersion forces. Here r²SCAN relaxes each crystal first and searches its magnetic orders. r²SCAN0 then relaxes it again on a coarser k-mesh, and its energy is corrected to the usual mesh by the change that r²SCAN shows between the two. In HSE06, where we tested it, that leaves an error of about 2 meV per atom in an insulator, and up to 20 in a metal. Where both functionals give a crystal no moments and a gap of over 0.15 eV, and r²SCAN shows that the coarser mesh displaces its structure, that is corrected in the same way."}, "notes": ["r²SCAN0 began from r²SCAN's result, and ran on a coarser k-mesh. Its energy is corrected to the usual mesh by the change that r²SCAN shows between the two, which in a metal leaves it uncertain by 5 to 20 meV per atom."], "values": {"volume_Å3_per_atom": 28.0, "density_g_per_cm3": 5.59, "formation_energy_eV_per_atom": -0.549, "band_gap_eV": 0.0, "magnetic_order": "none"}, "structure": {"origin_choice": 2, "cell": {"a": 4.803, "c": 14.562}, "sites": [["Ba", "4a", 0, 0.75, 0.125], ["Ge", "8e", 0, 0.25, 0.2917]], "relaxed_in": "r²SCAN0", "starting_structure": "a measured one from the Crystallography Open Database", "before_relaxation": {"space_group": "I4_1/amd", "origin_choice": 2, "cell": {"a": 4.769, "c": 14.737}, "sites": [["Ba", "4a", 0, 0.75, 0.125], ["Ge", "8e", 0, 0.25, 0.2918]]}}, "measured": ["Measured at an unlisted temperature: a = 4.769 Å and c = 14.737 Å (Zeitschrift für Naturforschung B 35, 397, 1980; COD 7221343). That crystal was made under high pressure. The relaxed volume is 0.2% larger. In the measured cell, the relaxed fractional coordinates put every atom within 0.01 Å of its measured place."], "notes_on_the_results": {"notes": ["Relaxed BaGe₂: space group I4_1/amd, 6 atoms in the primitive cell, 28.00 Å³ per atom, 5.59 g/cm³", "Neighbours: Ba has 12 Ge (4 at 3.41 and 8 at 3.61 Å). Ge has 3 Ge (1 at 2.43 and 2 at 2.69 Å) and 6 Ba (2 at 3.41 and 4 at 3.61 Å).", "Formation energy: −0.549 eV per atom, from bcc Ba (space group Im-3m) and Ge (space group Fd-3m).", "Magnetism: no moments.", "r²SCAN had relaxed the crystal to 28.19 Å³ per atom.", "Band gap (r²SCAN0): none, so it is a metal."]}, "run_times": {"this_calculation": ["r²SCAN single point, 6 runs (6 atoms): from 4 s (64 k-points) to 10 s (512 k-points) on 4 vCPUs (AMD EPYC), summing to 42 s.", "r²SCAN relaxation (6 atoms, 243 k-points, 4 steps): 10 s on 4 vCPUs (AMD EPYC).", "r²SCAN0 relaxation (6 atoms, 64 k-points, 4 steps): 14 min on 16 vCPUs (AMD EPYC).", "Together these used 3.8 vCPU-hours."]}}